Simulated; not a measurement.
{"formula": "Mn3Ir", "space_group": "P4/mmm", "property": "Mössbauer parameters", "of": {"nucleus": "193Ir"}, "method": {"name": "r²SCAN", "program": "dft", "known_error": "These runs use the DFT code's usual PAW data, as the ground state did."}, "notes": ["The hyperfine field rests on the calculated magnetic order, leaves out its orbital and dipolar parts, which can be as large, and isn't given as a value. It has hardly been tested at this nucleus, and may be several times off.", "Spin–orbit coupling is left out, which can move the gradients at and beside Ir. In our tests it moved some heavy elements' by next to nothing, and Bi's in Bi₂Se₃ by over half.", "The gradients are those of the magnetic state, whose order, uneven filling of the orbitals or slight distortion can give a site a gradient or an asymmetry that the structure's symmetry forbids.", "The remaining notes are on the crystal's structure and ground state.", "r²SCAN can give a metal moments that are too large, or that the real one lacks, and can choose the wrong order.", "r²SCAN's large moments on Mn made several metals' volumes over 5% too large in our tests."], "caution": "The crystal's structure or ground state is in some doubt; see the notes after the results.", "structure": {"cell": {"a": 3.859, "c": 3.732}, "sites": [["Mn", "1a", 0, 0, 0], ["Mn", "2e", 0, 0.5, 0.5], ["Ir", "1c", 0.5, 0.5, 0]], "relaxed_in": "r²SCAN", "starting_structure": "a calculated one from the Alexandria database"}, "values": {"sites": {"Ir": {"isomer_shift_mm_per_s": 0.86, "quadrupole_splitting_mm_per_s": -0.52, "Vzz_1e21_V_per_m2": -3.37, "asymmetry": 0, "Vzz_axis": "along c", "contact_hyperfine_field_T": null}}}, "ground_state": {"method": "r²SCAN", "program": "dft", "energy_above_hull_meV_per_atom": 0, "magnetic_order": "ferrimagnetic"}, "notes_on_the_results": {"notes": ["The parameters are for atoms at rest. Velocities are for the γ ray of 73 keV. The splitting has the sign of eQVzz, for the ground level's tabulated quadrupole moment Q of +751 mb (Stone, IAEA, INDC(NDS)-0833, 2021).", "At Ir the calculation gives a contact hyperfine field of −105.1 T, counted as positive along the crystal's net spin moment.", "By Löwdin's projections in the DFT code, Ir's d orbitals hold 8.24 electrons, and dxy + dx²−y² − (dxz + dyz)/2 − dz² is −0.01, with z along the axis of Vzz. These counts move charge from anions to cations, so they compare only between sites with like neighbours, and to about 0.03 electron. A positive imbalance makes Vzz more positive, but uneven p orbitals, which aren't counted, often outweigh it.", "The isomer shift is against Ir metal, from the density at the nucleus by a straight line that is fitted to the measured shifts of 7 sites. So few sites make the known error itself unsure, and five of them are complex ions, which we calculated in salts of our own choice.", "The remaining notes are on the crystal's structure and ground state.", "The crystal's relaxation moved far from the starting structure.", "The crystal's relaxation began in space group Cmmm with 4 atoms in the primitive cell, and ended within 0.03 Å of the higher symmetry of space group P4/mmm.", "A non-collinear magnetic order, of which none was calculated, is likely to be lower."]}, "run_times": {"this_property": ["r²SCAN single point with electric field gradients (4 atoms, 17,640 k-points, spin-polarised): 4.4 min on 4 vCPUs (Intel Xeon).", "r²SCAN single point with electric field gradients on a coarser k-mesh as a check (4 atoms, 6,750 k-points, spin-polarised): 71 s on 4 vCPUs (Intel Xeon).", "r²SCAN single point (4 atoms, 3,718 k-points, spin-polarised): 82 s on 4 vCPUs (AMD EPYC).", "Together these used 28 vCPU-minutes."]}}